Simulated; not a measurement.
{"formula": "NaGaS2", "space_group": "I-42d", "property": "orbital make-up of the electronic states", "method": {"name": "r²SCAN, with Löwdin's projections of the states", "program": "our DFT code", "known_error": "In our tests on 61 crystals, our DFT code and VASP agreed within 0.05 eV on a centre and 1 point on a share nine times in ten, but another choice of orbitals often changes a share by 10 to 60% of itself, and typically moves a centre by 0.1 eV, or by 0.3 for an early metal's d and 0.7 for a metal's p."}, "notes": ["Our DFT code projects the states on free atoms' orbitals, made orthogonal by Löwdin's method, and our own script averages over energy, so counts and shares are approximate.", "A shell's centre is the mean energy of the middle 80% of its filled states, over all its element's atoms, and its marks are the means around their 10% and 90% points. Its count includes its share of the bonds, so a formally empty shell has one too.", "Energies are from the valence-band top, and states are counted down to −17 eV. A shell may have gaps between its marks, so its centre is a mean and needn't be a level. Weight in a distant band can pull a mark far out, and the centre too.", "The shares of the highest filled and the lowest empty state are means over any states that are degenerate with them. Those within 0.3 eV can differ, since a flatter band nearby can outweigh that state.", "The remaining notes are on the crystal's structure and ground state.", "The gap in r²SCAN is typically 20 to 30% too narrow, by our tests."], "caution": "Some of these results are doubtful; see the notes after them.", "values": {"filled_shells": {"Ga 4s": {"electrons_per_atom": 0.9, "centre_eV": -7.22, "lower_mark_eV": -12.7, "upper_mark_eV": -4.0}, "Ga 4p": {"electrons_per_atom": 1.7, "centre_eV": null, "lower_mark_eV": null, "upper_mark_eV": -1.5}, "S 3p": {"electrons_per_atom": 4.8, "centre_eV": -1.71, "lower_mark_eV": -4.5, "upper_mark_eV": -0.5}}, "shares_within_0.3_eV_of_the_valence_band_top_percent": {"S 3p": 96, "Ga 4p": 1, "the rest": 3}, "shares_within_0.3_eV_of_the_conduction_band_bottom_percent": {"Ga 4s": 24, "S 3p": 17, "the rest": 58}, "shares_of_the_highest_filled_state_percent": {"S 3p": 98, "the rest": 2}, "shares_of_the_lowest_empty_state_percent": {"Ga 4s": 22, "S 3p": 12, "the rest": 66}}, "structure": {"cell": {"a": 6.329, "c": 9.085}, "sites": [["Na", "4a", 0, 0, 0], ["Ga", "4b", 0, 0, 0.5], ["S", "8d", 0.3129, 0.25, 0.125]], "relaxed_in": "r²SCAN", "starting_structure": "a calculated one, made by putting other elements into a structure from the Materials Project or the Crystallography Open Database and relaxing it with the learned potential PET-OMat"}, "ground_state": {"method": "r²SCAN", "program": "our DFT code", "energy_above_hull_meV_per_atom": 0, "magnetic_order": "none"}, "notes_on_the_results": {"notes": ["Part of Ga 4p lies far down, among the s bands, which pull its lower mark down to −12.0 eV, and can pull its centre too, which comes out at −5.50 eV, so neither is given as a value.", "The rest of the states lies in shells that aren't named, such as most elements' outer s, or in no orbital, as between the atoms. At the conduction-band bottom it is so large that the named shells are a poor description. Most metals' empty p shells aren't projected on, so their neighbours' counts and shares take in part of that weight."]}, "run_times": {"this_property": ["Our DFT code, r²SCAN single point with density of states (8 atoms, 6×6×6 k-mesh, 12×12×12 k-mesh for the density of states): 30 s on 16 vCPUs (Intel Xeon)."]}}